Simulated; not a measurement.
{"material": "amorphous Si₀.₅Sr₀.₅O₁.₀₉N₀.₂₇ on GaN", "family": "amorphous insulators on GaN and silicon carbide", "design": {"channel": "GaN", "host": "Si", "guest": "Sr", "share": 0.5, "nitrogen": 0.2}, "what": "one periodic stack of amorphous Si₀.₅Sr₀.₅O₁.₀₉N₀.₂₇ and GaN(0001), with two interfaces", "formula": "Ga120Sr25H18N136O60Si25", "method": "Quenched from the melt with the learned potential PET-MAD, and partly relaxed in r²SCAN with the channel's inner planes held. The barriers use this stack's line-up, HSE06 edges for the channel, and dielectric-dependent PBE0 edges for the vibrating glass. The channel is two mirrored halves, whose backs are capped with hydrogen and face each other across a gap.", "check_against_measurements": {"summary": "Barriers for holes were compared with 18 photoemission values from three groups, mostly of simple oxides on GaN. A change of insulator within one group's values was 0.63 eV off, against 1.03 eV for predicting no change, but among the metal oxides alone it was hardly better than predicting no change. Barriers for electrons failed the same check (1.6 eV off, no better than no change), and oxynitrides, the interface's own dipole and the other properties are unchecked.", "properties": {"barrier for holes": {"bar": "missed, with an error in a change of 0.63 eV, where 0.5 was allowed and predicting no change gives 1.03", "least_change_taken_as_resolved": "0.65 eV"}}, "failed": {"barrier for electrons": "an error in a change of 1.63 eV, against a bar of 0.50 and 1.60 for predicting no change"}}, "caveats": ["By our own rule, a cell is partly crystallised if its cations' strongest Bragg peak is over half a perfect crystal's. Glassy ones have 0.15 to 0.4 of it, and some lie between.", "The hybrid's gaps of these glasses can miss those of real films by about 2 eV either way. Silica's is 9.9 eV against a measured 8.9 (Afanas'ev and Stesmans, 2000), and MgO's barriers on GaN are 2.3 eV for holes and 0.1 for electrons, against a measured 1.2 and 2.8 (Supardan and colleagues, 2019)."], "caution": "Some of these results are doubtful; see the notes after them.", "against_photoemission": "This very pair wasn't compared. In the check's SiO₂ on GaN, the barrier for holes is within 0.1 eV of the median of 2 series of measurements (whose values span 1.2 eV). Nitrogen moves the valence edge, and this design may miss by another amount.", "quench_ps": 13.8, "partly_crystallised": false, "strongest_bragg_peak_of_the_cations": 0.146, "barriers_ev": {"electrons": 0.959, "holes": 1.482}, "r2scan_gap_at_one_k_point_ev": 0.297, "largest_force_left_ev_angstrom": 0.07, "structure_from_learned_potential": {"lattice_angstrom": [[9.567, 5.524, 0.0], [-9.567, 5.524, 0.0], [0.0, 0.0, 49.347]], "sites_fractional": [["Ga", 0.0046, 0.5061, 0.5687], ["Ga", 0.1865, 0.8585, 0.5672], ["Ga", 0.0129, 0.9953, 0.5692], ["Ga", 0.1688, 0.3341, 0.5656], ["Ga", 0.3393, 0.6684, 0.5669], ["Ga", 0.3339, 0.148, 0.5694], ["Ga", 0.4975, 0.4904, 0.5669], ["Ga", 0.6612, 0.8328, 0.5686], ["Ga", 0.4939, 0.0007, 0.5692], ["Ga", 0.6685, 0.3376, 0.5711], ["Ga", 0.842, 0.6686, 0.5671], ["Ga", 0.8413, 0.1859, 0.5679], ["N", 0.1731, 0.6765, 0.5582], ["N", 0.3451, 0.004, 0.5497], ["N", 0.1713, 0.1663, 0.5573], ["N", 0.3352, 0.5005, 0.5543], ["N", 0.5028, 0.8359, 0.5556], ["N", 0.4979, 0.3246, 0.5563], ["N", 0.6687, 0.6673, 0.5584], ["N", 0.84, 0.0064, 0.5622], ["N", 0.6692, 0.1693, 0.5571], ["N", 0.8366, 0.5013, 0.5551], ["N", 0.0069, 0.8338, 0.5547], ["N", 0.0073, 0.342, 0.5544], ["Ga", 0.1672, 0.6685, 0.5162], ["Ga", 0.3346, 0.0006, 0.5128], ["Ga", 0.1689, 0.1666, 0.516], ["Ga", 0.3337, 0.5004, 0.5148], ["Ga", 0.4994, 0.8349, 0.5156], ["Ga", 0.4996, 0.3302, 0.5163], ["Ga", 0.6669, 0.6661, 0.516], ["Ga", 0.8343, 0.001, 0.5147], ["Ga", 0.6647, 0.1667, 0.5166], ["Ga", 0.8331, 0.499, 0.5157], ["Ga", 0.0015, 0.8329, 0.5152], ["Ga", 0.001, 0.3352, 0.5149], ["N", 0.0, 0.5, 0.503], ["N", 0.1667, 0.8333, 0.503], ["N", 0.0, 0.0, 0.503], ["N", 0.1667, 0.3333, 0.503], ["N", 0.3333, 0.6667, 0.503], ["N", 0.3333, 0.1667, 0.503], ["N", 0.5, 0.5, 0.503], ["N", 0.6667, 0.8333, 0.503], ["N", 0.5, 0.0, 0.503], ["N", 0.6667, 0.3333, 0.503], ["N", 0.8333, 0.6667, 0.503], ["N", 0.8333, 0.1667, 0.503], ["Ga", 0.0, 0.5, 0.4633], ["Ga", 0.1667, 0.8333, 0.4633], ["Ga", 0.0, 0.0, 0.4633], ["Ga", 0.1667, 0.3333, 0.4633], ["Ga", 0.3333, 0.6667, 0.4633], ["Ga", 0.3333, 0.1667, 0.4633], ["Ga", 0.5, 0.5, 0.4633], ["Ga", 0.6667, 0.8333, 0.4633], ["Ga", 0.5, 0.0, 0.4633], ["Ga", 0.6667, 0.3333, 0.4633], ["Ga", 0.8333, 0.6667, 0.4633], ["Ga", 0.8333, 0.1667, 0.4633], ["N", 0.1667, 0.6667, 0.4503], ["N", 0.3333, 1.0, 0.4503], ["N", 0.1667, 0.1667, 0.4503], ["N", 0.3333, 0.5, 0.4503], ["N", 0.5, 0.8333, 0.4503], ["N", 0.5, 0.3333, 0.4503], ["N", 0.6667, 0.6667, 0.4503], ["N", 0.8333, 1.0, 0.4503], ["N", 0.6667, 0.1667, 0.4503], ["N", 0.8333, 0.5, 0.4503], ["N", 0.0, 0.8333, 0.4503], ["N", 1.0, 0.3333, 0.4503], ["Ga", 0.1667, 0.6667, 0.4107], ["Ga", 0.3333, 1.0, 0.4107], ["Ga", 0.1667, 0.1667, 0.4107], ["Ga", 0.3333, 0.5, 0.4107], ["Ga", 0.5, 0.8333, 0.4107], ["Ga", 0.5, 0.3333, 0.4107], ["Ga", 0.6667, 0.6667, 0.4107], ["Ga", 0.8333, 1.0, 0.4107], ["Ga", 0.6667, 0.1667, 0.4107], ["Ga", 0.8333, 0.5, 0.4107], ["Ga", 0.0, 0.8333, 0.4107], ["Ga", 1.0, 0.3333, 0.4107], ["N", 0.0, 0.5, 0.3977], ["N", 0.1667, 0.8333, 0.3977], ["N", 0.0, 0.0, 0.3977], ["N", 0.1667, 0.3333, 0.3977], ["N", 0.3333, 0.6667, 0.3977], ["N", 0.3333, 0.1667, 0.3977], ["N", 0.5, 0.5, 0.3977], ["N", 0.6667, 0.8333, 0.3977], ["N", 0.5, 0.0, 0.3977], ["N", 0.6667, 0.3333, 0.3977], ["N", 0.8333, 0.6667, 0.3977], ["N", 0.8333, 0.1667, 0.3977], ["Ga", 0.0, 0.5, 0.3581], ["Ga", 0.1667, 0.8333, 0.3581], ["Ga", 0.0, 0.0, 0.3581], ["Ga", 0.1667, 0.3333, 0.3581], ["Ga", 0.3333, 0.6667, 0.3581], ["Ga", 0.3333, 0.1667, 0.3581], ["Ga", 0.5, 0.5, 0.3581], ["Ga", 0.6667, 0.8333, 0.3581], ["Ga", 0.5, 0.0, 0.3581], ["Ga", 0.6667, 0.3333, 0.3581], ["Ga", 0.8333, 0.6667, 0.3581], ["Ga", 0.8333, 0.1667, 0.3581], ["N", 0.1667, 0.6667, 0.3451], ["N", 0.3333, 1.0, 0.3451], ["N", 0.1667, 0.1667, 0.3451], ["N", 0.3333, 0.5, 0.3451], ["N", 0.5, 0.8333, 0.3451], ["N", 0.5, 0.3333, 0.3451], ["N", 0.6667, 0.6667, 0.3451], ["N", 0.8333, 1.0, 0.3451], ["N", 0.6667, 0.1667, 0.3451], ["N", 0.8333, 0.5, 0.3451], ["N", 0.0, 0.8333, 0.3451], ["N", 1.0, 0.3333, 0.3451], ["H", 0.3333, 1.0, 0.3244], ["H", 0.1667, 0.1667, 0.3244], ["H", 0.3333, 0.5, 0.3244], ["H", 0.5, 0.8333, 0.3244], ["H", 0.6667, 0.6667, 0.3244], ["H", 0.6667, 0.1667, 0.3244], ["H", 0.8333, 0.5, 0.3244], ["H", 0.0, 0.8333, 0.3244], ["H", 1.0, 0.3333, 0.3244], ["Ga", 0.0141, 0.512, 0.9994], ["Ga", 0.1585, 0.8252, 0.9991], ["Ga", 0.003, 0.0049, 0.0021], ["Ga", 0.161, 0.3329, 0.9997], ["Ga", 0.3027, 0.6548, 0.0006], ["Ga", 0.3336, 0.1692, 0.0053], ["Ga", 0.4907, 0.511, 0.9992], ["Ga", 0.6592, 0.8301, 0.0072], ["Ga", 0.4952, 0.9972, 0.9953], ["Ga", 0.6654, 0.3284, 0.0003], ["Ga", 0.8359, 0.6729, 0.0011], ["Ga", 0.8256, 0.1671, 0.9993], ["N", 0.1608, 0.6737, 0.0178], ["N", 0.3293, 0.998, 0.0107], ["N", 0.1681, 0.1716, 0.0139], ["N", 0.3216, 0.4989, 0.0133], ["N", 0.487, 0.8255, 0.0106], ["N", 0.5003, 0.3414, 0.0111], ["N", 0.6664, 0.6664, 0.0139], ["N", 0.8297, 0.0004, 0.012], ["N", 0.6582, 0.1599, 0.0134], ["N", 0.8352, 0.5015, 0.0105], ["N", 0.0005, 0.8385, 0.0134], ["N", 0.994, 0.3326, 0.0119], ["Ga", 0.1659, 0.6672, 0.0552], ["Ga", 0.3326, 0.9974, 0.0523], ["Ga", 0.1666, 0.1682, 0.0539], ["Ga", 0.3316, 0.4999, 0.0529], ["Ga", 0.4956, 0.8326, 0.0528], ["Ga", 0.5016, 0.3358, 0.0528], ["Ga", 0.667, 0.665, 0.0539], ["Ga", 0.8344, 0.002, 0.0535], ["Ga", 0.6654, 0.1652, 0.0526], ["Ga", 0.8349, 0.5002, 0.052], ["Ga", 0.0012, 0.8335, 0.053], ["Ga", 0.9995, 0.3341, 0.0523], ["N", 0.0, 0.5, 0.0656], ["N", 0.1667, 0.8333, 0.0656], ["N", 0.0, 0.0, 0.0656], ["N", 0.1667, 0.3333, 0.0656], ["N", 0.3333, 0.6667, 0.0656], ["N", 0.3333, 0.1667, 0.0656], ["N", 0.5, 0.5, 0.0656], ["N", 0.6667, 0.8333, 0.0656], ["N", 0.5, 0.0, 0.0656], ["N", 0.6667, 0.3333, 0.0656], ["N", 0.8333, 0.6667, 0.0656], ["N", 0.8333, 0.1667, 0.0656], ["Ga", 0.0, 0.5, 0.1053], ["Ga", 0.1667, 0.8333, 0.1053], ["Ga", 0.0, 0.0, 0.1053], ["Ga", 0.1667, 0.3333, 0.1053], ["Ga", 0.3333, 0.6667, 0.1053], ["Ga", 0.3333, 0.1667, 0.1053], ["Ga", 0.5, 0.5, 0.1053], ["Ga", 0.6667, 0.8333, 0.1053], ["Ga", 0.5, 0.0, 0.1053], ["Ga", 0.6667, 0.3333, 0.1053], ["Ga", 0.8333, 0.6667, 0.1053], ["Ga", 0.8333, 0.1667, 0.1053], ["N", 0.1667, 0.6667, 0.1182], ["N", 0.3333, 1.0, 0.1182], ["N", 0.1667, 0.1667, 0.1182], ["N", 0.3333, 0.5, 0.1182], ["N", 0.5, 0.8333, 0.1182], ["N", 0.5, 0.3333, 0.1182], ["N", 0.6667, 0.6667, 0.1182], ["N", 0.8333, 1.0, 0.1182], ["N", 0.6667, 0.1667, 0.1182], ["N", 0.8333, 0.5, 0.1182], ["N", 0.0, 0.8333, 0.1182], ["N", 1.0, 0.3333, 0.1182], ["Ga", 0.1667, 0.6667, 0.1579], ["Ga", 0.3333, 1.0, 0.1579], ["Ga", 0.1667, 0.1667, 0.1579], ["Ga", 0.3333, 0.5, 0.1579], ["Ga", 0.5, 0.8333, 0.1579], ["Ga", 0.5, 0.3333, 0.1579], ["Ga", 0.6667, 0.6667, 0.1579], ["Ga", 0.8333, 1.0, 0.1579], ["Ga", 0.6667, 0.1667, 0.1579], ["Ga", 0.8333, 0.5, 0.1579], ["Ga", 0.0, 0.8333, 0.1579], ["Ga", 1.0, 0.3333, 0.1579], ["N", 0.0, 0.5, 0.1709], ["N", 0.1667, 0.8333, 0.1709], ["N", 0.0, 0.0, 0.1709], ["N", 0.1667, 0.3333, 0.1709], ["N", 0.3333, 0.6667, 0.1709], ["N", 0.3333, 0.1667, 0.1709], ["N", 0.5, 0.5, 0.1709], ["N", 0.6667, 0.8333, 0.1709], ["N", 0.5, 0.0, 0.1709], ["N", 0.6667, 0.3333, 0.1709], ["N", 0.8333, 0.6667, 0.1709], ["N", 0.8333, 0.1667, 0.1709], ["Ga", 0.0, 0.5, 0.2105], ["Ga", 0.1667, 0.8333, 0.2105], ["Ga", 0.0, 0.0, 0.2105], ["Ga", 0.1667, 0.3333, 0.2105], ["Ga", 0.3333, 0.6667, 0.2105], ["Ga", 0.3333, 0.1667, 0.2105], ["Ga", 0.5, 0.5, 0.2105], ["Ga", 0.6667, 0.8333, 0.2105], ["Ga", 0.5, 0.0, 0.2105], ["Ga", 0.6667, 0.3333, 0.2105], ["Ga", 0.8333, 0.6667, 0.2105], ["Ga", 0.8333, 0.1667, 0.2105], ["N", 0.1667, 0.6667, 0.2235], ["N", 0.3333, 1.0, 0.2235], ["N", 0.1667, 0.1667, 0.2235], ["N", 0.3333, 0.5, 0.2235], ["N", 0.5, 0.8333, 0.2235], ["N", 0.5, 0.3333, 0.2235], ["N", 0.6667, 0.6667, 0.2235], ["N", 0.8333, 1.0, 0.2235], ["N", 0.6667, 0.1667, 0.2235], ["N", 0.8333, 0.5, 0.2235], ["N", 0.0, 0.8333, 0.2235], ["N", 1.0, 0.3333, 0.2235], ["H", 0.3333, 1.0, 0.2442], ["H", 0.1667, 0.1667, 0.2442], ["H", 0.3333, 0.5, 0.2442], ["H", 0.5, 0.8333, 0.2442], ["H", 0.6667, 0.6667, 0.2442], ["H", 0.6667, 0.1667, 0.2442], ["H", 0.8333, 0.5, 0.2442], ["H", 0.0, 0.8333, 0.2442], ["H", 1.0, 0.3333, 0.2442], ["N", 0.1861, 0.589, 0.8525], ["Sr", 0.9733, 0.3794, 0.9341], ["Sr", 0.9815, 0.5196, 0.6858], ["O", 0.3183, 0.1313, 0.7363], ["Si", 0.2008, 0.0725, 0.8533], ["O", 0.7719, 0.1776, 0.7976], ["O", 0.369, 0.6403, 0.7936], ["Sr", 0.8038, 0.2993, 0.7511], ["O", 0.9734, 0.959, 0.7544], ["N", 0.9903, 0.483, 0.6079], ["O", 0.3114, 0.7421, 0.9006], ["O", 0.1899, 0.2196, 0.8526], ["O", 0.8391, 0.518, 0.6508], ["Si", 0.813, 0.31, 0.8184], ["Si", 0.894, 0.5873, 0.8136], ["Sr", 0.7005, 0.3464, 0.881], ["Si", 0.8472, 0.0143, 0.6035], ["O", 0.8024, 0.0031, 0.8339], ["Sr", 0.295, 0.9748, 0.9243], ["Sr", 0.59, 0.7129, 0.8288], ["N", 0.4601, 0.4481, 0.8034], ["Sr", 0.8413, 0.9075, 0.9361], ["O", 0.277, 0.1868, 0.9403], ["O", 0.027, 0.8414, 0.924], ["O", 0.4447, 0.4533, 0.6032], ["O", 0.6079, 0.637, 0.6803], ["O", 0.6718, 0.2639, 0.8346], ["Si", 0.3083, 0.6455, 0.8766], ["O", 0.6361, 0.4024, 0.7676], ["O", 0.7635, 0.9108, 0.6816], ["Si", 0.5836, 0.6269, 0.8891], ["Si", 0.1285, 0.1773, 0.9466], ["Si", 0.6946, 0.9803, 0.7017], ["O", 0.2994, 0.0906, 0.8792], ["O", 0.6802, 0.9032, 0.6074], ["O", 0.6548, 0.2947, 0.963], ["N", 0.2742, 0.996, 0.5992], ["N", 0.2991, 0.8914, 0.7158], ["N", 0.4129, 0.9904, 0.6045], ["Si", 0.6138, 0.5163, 0.7842], ["Si", 0.2903, 0.2175, 0.7118], ["Si", 0.7673, 0.7611, 0.6788], ["N", 0.4248, 0.5925, 0.8739], ["O", 0.2507, 0.4117, 0.767], ["O", 0.0317, 0.7262, 0.8034], ["Si", 0.0131, 0.3486, 0.6211], ["Sr", 0.3155, 0.3083, 0.8962], ["Si", 0.118, 0.3262, 0.7462], ["Sr", 0.6383, 0.5189, 0.7218], ["O", 0.0349, 0.3684, 0.6532], ["O", 0.5511, 0.1379, 0.7231], ["O", 0.4173, 0.3628, 0.7018], ["Sr", 0.5349, 0.837, 0.7578], ["N", 0.9031, 0.5443, 0.8467], ["O", 0.9597, 0.3902, 0.8841], ["O", 0.2528, 0.041, 0.8241], ["Sr", 0.2864, 0.8141, 0.8085], ["Sr", 0.2265, 0.4093, 0.8246], ["O", 0.1447, 0.3167, 0.9619], ["O", 0.0709, 0.8351, 0.6445], ["Si", 0.3339, 0.4932, 0.6157], ["O", 0.8007, 0.1614, 0.9614], ["O", 0.7105, 0.7034, 0.8676], ["O", 0.2073, 0.1113, 0.6876], ["O", 0.0354, 0.9527, 0.8562], ["Sr", 0.9379, 0.7356, 0.8793], ["O", 0.8525, 0.7063, 0.9631], ["Si", 0.3623, 0.8292, 0.6919], ["Sr", 0.4683, 0.2046, 0.8003], ["Sr", 0.9897, 0.9229, 0.8051], ["Si", 0.981, 0.7072, 0.944], ["O", 0.7566, 0.6099, 0.8048], ["N", 0.5074, 0.9982, 0.9569], ["O", 0.1718, 0.2532, 0.7243], ["N", 0.8871, 0.1836, 0.6082], ["O", 0.4122, 0.9967, 0.767], ["O", 0.888, 0.6681, 0.6061], ["Sr", 0.2211, 0.7518, 0.6256], ["Sr", 0.2999, 0.0544, 0.6495], ["O", 0.4027, 0.9004, 0.6614], ["Sr", 0.6433, 0.4951, 0.9433], ["O", 0.5238, 0.8563, 0.7032], ["O", 0.7006, 0.1133, 0.6847], ["O", 0.8019, 0.7673, 0.646], ["O", 0.3578, 0.6457, 0.6054], ["Si", 0.0099, 0.4815, 0.8563], ["N", 0.1448, 0.6014, 0.9666], ["N", 0.9578, 0.9522, 0.6077], ["O", 0.6857, 0.1953, 0.9172], ["O", 0.6243, 0.7225, 0.9164], ["O", 0.7534, 0.3653, 0.7058], ["O", 0.0281, 0.0395, 0.9652], ["O", 0.9878, 0.2019, 0.7636], ["O", 0.5574, 0.917, 0.809], ["Si", 0.8457, 0.4963, 0.6189], ["O", 0.9002, 0.5649, 0.926], ["O", 0.7814, 0.9587, 0.7829], ["O", 0.5667, 0.4716, 0.8965], ["N", 0.6884, 0.3686, 0.6085], ["O", 0.5472, 0.2198, 0.669], ["O", 0.8655, 0.4422, 0.7969], ["O", 0.1688, 0.3733, 0.6065], ["Si", 0.4079, 0.5299, 0.7792], ["Sr", 0.5745, 0.4423, 0.6492], ["Sr", 0.4287, 0.7244, 0.9418], ["Si", 0.6339, 0.2141, 0.6947], ["Si", 0.7236, 0.0173, 0.8081], ["Sr", 0.5327, 0.765, 0.6487], ["O", 0.9605, 0.3401, 0.8339], ["Si", 0.8804, 0.0325, 0.7551], ["Sr", 0.2327, 0.4348, 0.6863], ["O", 0.4977, 0.5679, 0.9645], ["O", 0.2567, 0.6647, 0.6848], ["Sr", 0.0741, 0.9096, 0.7166], ["O", 0.8609, 0.7315, 0.6993], ["O", 0.0422, 0.1616, 0.918], ["O", 0.0604, 0.4127, 0.7299], ["Si", 0.6528, 0.1532, 0.9489], ["Si", 0.3927, 0.031, 0.7358], ["N", 0.566, 0.6138, 0.7624], ["Sr", 0.6364, 0.1338, 0.6308], ["Si", 0.9399, 0.8129, 0.627], ["O", 0.3676, 0.5071, 0.6471], ["N", 0.1271, 0.7337, 0.9632], ["Sr", 0.9489, 0.1418, 0.87], ["N", 0.7648, 0.0231, 0.7323]]}, "structure_after_r2scan": {"lattice_angstrom": [[9.567, 5.524, 0.0], [-9.567, 5.524, 0.0], [0.0, 0.0, 49.347]], "sites_fractional": [["Ga", 0.0044, 0.5037, 0.569], ["Ga", 0.1837, 0.8528, 0.5685], ["Ga", 0.0125, 0.9927, 0.5706], ["Ga", 0.1678, 0.331, 0.5661], ["Ga", 0.3396, 0.6652, 0.5672], ["Ga", 0.3329, 0.149, 0.5714], ["Ga", 0.4981, 0.489, 0.5675], ["Ga", 0.6604, 0.8306, 0.5702], ["Ga", 0.4925, 0.9988, 0.5696], ["Ga", 0.6682, 0.3361, 0.571], ["Ga", 0.8413, 0.6669, 0.5677], ["Ga", 0.8404, 0.1827, 0.5691], ["N", 0.1737, 0.6726, 0.558], ["N", 0.3421, 0.0032, 0.5509], ["N", 0.1687, 0.1631, 0.5576], ["N", 0.3347, 0.4972, 0.5547], ["N", 0.503, 0.8344, 0.5562], ["N", 0.4987, 0.3245, 0.5564], ["N", 0.6687, 0.6663, 0.5588], ["N", 0.8389, 0.0038, 0.5673], ["N", 0.6689, 0.1669, 0.5574], ["N", 0.8376, 0.5008, 0.5554], ["N", 0.0056, 0.8322, 0.5553], ["N", 0.0056, 0.3384, 0.555], ["Ga", 0.1673, 0.6681, 0.5165], ["Ga", 0.3344, 0.0009, 0.5138], ["Ga", 0.1682, 0.166, 0.5165], ["Ga", 0.3338, 0.5, 0.5151], ["Ga", 0.4999, 0.8348, 0.516], ["Ga", 0.4995, 0.3304, 0.5165], ["Ga", 0.6671, 0.6661, 0.5165], ["Ga", 0.8343, 0.0006, 0.5138], ["Ga", 0.6651, 0.1665, 0.5169], ["Ga", 0.8331, 0.4991, 0.5159], ["Ga", 0.0011, 0.8329, 0.5156], ["Ga", 0.0009, 0.3347, 0.5153], ["N", 0.0, 0.5, 0.503], ["N", 0.1667, 0.8333, 0.503], ["N", 0.0, 0.0, 0.503], ["N", 0.1667, 0.3333, 0.503], ["N", 0.3333, 0.6667, 0.503], ["N", 0.3333, 0.1667, 0.503], ["N", 0.5, 0.5, 0.503], ["N", 0.6667, 0.8333, 0.503], ["N", 0.5, 0.0, 0.503], ["N", 0.6667, 0.3333, 0.503], ["N", 0.8333, 0.6667, 0.503], ["N", 0.8333, 0.1667, 0.503], ["Ga", 0.0, 0.5, 0.4633], ["Ga", 0.1667, 0.8333, 0.4633], ["Ga", 0.0, 0.0, 0.4633], ["Ga", 0.1667, 0.3333, 0.4633], ["Ga", 0.3333, 0.6667, 0.4633], ["Ga", 0.3333, 0.1667, 0.4633], ["Ga", 0.5, 0.5, 0.4633], ["Ga", 0.6667, 0.8333, 0.4633], ["Ga", 0.5, 0.0, 0.4633], ["Ga", 0.6667, 0.3333, 0.4633], ["Ga", 0.8333, 0.6667, 0.4633], ["Ga", 0.8333, 0.1667, 0.4633], ["N", 0.1667, 0.6667, 0.4503], ["N", 0.3333, 1.0, 0.4503], ["N", 0.1667, 0.1667, 0.4503], ["N", 0.3333, 0.5, 0.4503], ["N", 0.5, 0.8333, 0.4503], ["N", 0.5, 0.3333, 0.4503], ["N", 0.6667, 0.6667, 0.4503], ["N", 0.8333, 1.0, 0.4503], ["N", 0.6667, 0.1667, 0.4503], ["N", 0.8333, 0.5, 0.4503], ["N", 0.0, 0.8333, 0.4503], ["N", 1.0, 0.3333, 0.4503], ["Ga", 0.1667, 0.6667, 0.4107], ["Ga", 0.3333, 1.0, 0.4107], ["Ga", 0.1667, 0.1667, 0.4107], ["Ga", 0.3333, 0.5, 0.4107], ["Ga", 0.5, 0.8333, 0.4107], ["Ga", 0.5, 0.3333, 0.4107], ["Ga", 0.6667, 0.6667, 0.4107], ["Ga", 0.8333, 1.0, 0.4107], ["Ga", 0.6667, 0.1667, 0.4107], ["Ga", 0.8333, 0.5, 0.4107], ["Ga", 0.0, 0.8333, 0.4107], ["Ga", 1.0, 0.3333, 0.4107], ["N", 0.0, 0.5, 0.3977], ["N", 0.1667, 0.8333, 0.3977], ["N", 0.0, 0.0, 0.3977], ["N", 0.1667, 0.3333, 0.3977], ["N", 0.3333, 0.6667, 0.3977], ["N", 0.3333, 0.1667, 0.3977], ["N", 0.5, 0.5, 0.3977], ["N", 0.6667, 0.8333, 0.3977], ["N", 0.5, 0.0, 0.3977], ["N", 0.6667, 0.3333, 0.3977], ["N", 0.8333, 0.6667, 0.3977], ["N", 0.8333, 0.1667, 0.3977], ["Ga", 0.0, 0.5, 0.3581], ["Ga", 0.1667, 0.8333, 0.3581], ["Ga", 0.0, 0.0, 0.3581], ["Ga", 0.1667, 0.3333, 0.3581], ["Ga", 0.3333, 0.6667, 0.3581], ["Ga", 0.3333, 0.1667, 0.3581], ["Ga", 0.5, 0.5, 0.3581], ["Ga", 0.6667, 0.8333, 0.3581], ["Ga", 0.5, 0.0, 0.3581], ["Ga", 0.6667, 0.3333, 0.3581], ["Ga", 0.8333, 0.6667, 0.3581], ["Ga", 0.8333, 0.1667, 0.3581], ["N", 0.1667, 0.6667, 0.3451], ["N", 0.3333, 1.0, 0.3451], ["N", 0.1667, 0.1667, 0.3451], ["N", 0.3333, 0.5, 0.3451], ["N", 0.5, 0.8333, 0.3451], ["N", 0.5, 0.3333, 0.3451], ["N", 0.6667, 0.6667, 0.3451], ["N", 0.8333, 1.0, 0.3451], ["N", 0.6667, 0.1667, 0.3451], ["N", 0.8333, 0.5, 0.3451], ["N", 0.0, 0.8333, 0.3451], ["N", 1.0, 0.3333, 0.3451], ["H", 0.3333, 1.0, 0.3244], ["H", 0.1667, 0.1667, 0.3244], ["H", 0.3333, 0.5, 0.3244], ["H", 0.5, 0.8333, 0.3244], ["H", 0.6667, 0.6667, 0.3244], ["H", 0.6667, 0.1667, 0.3244], ["H", 0.8333, 0.5, 0.3244], ["H", 0.0, 0.8333, 0.3244], ["H", 1.0, 0.3333, 0.3244], ["Ga", 0.0134, 0.5089, 0.9999], ["Ga", 0.1565, 0.8224, 0.9991], ["Ga", 0.9979, 0.0027, 0.0024], ["Ga", 0.1625, 0.3319, 0.0], ["Ga", 0.3073, 0.6586, 0.0022], ["Ga", 0.3328, 0.1667, 0.0041], ["Ga", 0.4916, 0.5076, 0.9992], ["Ga", 0.6663, 0.8321, 0.9932], ["Ga", 0.4972, 0.9943, 0.9957], ["Ga", 0.6658, 0.3266, 0.0008], ["Ga", 0.8317, 0.6692, 0.0012], ["Ga", 0.827, 0.1637, 0.0001], ["N", 0.1587, 0.6719, 0.0179], ["N", 0.3278, 0.9957, 0.0105], ["N", 0.1683, 0.1694, 0.0137], ["N", 0.3225, 0.4986, 0.0134], ["N", 0.4881, 0.825, 0.0106], ["N", 0.4995, 0.3368, 0.0116], ["N", 0.6645, 0.6646, 0.0129], ["N", 0.831, 0.0013, 0.0131], ["N", 0.6595, 0.1595, 0.0136], ["N", 0.8357, 0.4994, 0.0111], ["N", 0.9987, 0.8357, 0.0131], ["N", 0.9963, 0.3327, 0.0123], ["Ga", 0.1663, 0.6674, 0.0552], ["Ga", 0.3332, 0.9974, 0.0519], ["Ga", 0.1662, 0.1674, 0.0535], ["Ga", 0.3321, 0.5001, 0.0528], ["Ga", 0.4995, 0.8325, 0.0508], ["Ga", 0.5012, 0.3355, 0.0525], ["Ga", 0.6665, 0.6678, 0.052], ["Ga", 0.8312, 0.9992, 0.0522], ["Ga", 0.6655, 0.1647, 0.0526], ["Ga", 0.8346, 0.5005, 0.0519], ["Ga", 0.0005, 0.8333, 0.0528], ["Ga", 0.999, 0.333, 0.0522], ["N", 0.0, 0.5, 0.0656], ["N", 0.1667, 0.8333, 0.0656], ["N", 0.0, 0.0, 0.0656], ["N", 0.1667, 0.3333, 0.0656], ["N", 0.3333, 0.6667, 0.0656], ["N", 0.3333, 0.1667, 0.0656], ["N", 0.5, 0.5, 0.0656], ["N", 0.6667, 0.8333, 0.0656], ["N", 0.5, 0.0, 0.0656], ["N", 0.6667, 0.3333, 0.0656], ["N", 0.8333, 0.6667, 0.0656], ["N", 0.8333, 0.1667, 0.0656], ["Ga", 0.0, 0.5, 0.1053], ["Ga", 0.1667, 0.8333, 0.1053], ["Ga", 0.0, 0.0, 0.1053], ["Ga", 0.1667, 0.3333, 0.1053], ["Ga", 0.3333, 0.6667, 0.1053], ["Ga", 0.3333, 0.1667, 0.1053], ["Ga", 0.5, 0.5, 0.1053], ["Ga", 0.6667, 0.8333, 0.1053], ["Ga", 0.5, 0.0, 0.1053], ["Ga", 0.6667, 0.3333, 0.1053], ["Ga", 0.8333, 0.6667, 0.1053], ["Ga", 0.8333, 0.1667, 0.1053], ["N", 0.1667, 0.6667, 0.1182], ["N", 0.3333, 1.0, 0.1182], ["N", 0.1667, 0.1667, 0.1182], ["N", 0.3333, 0.5, 0.1182], ["N", 0.5, 0.8333, 0.1182], ["N", 0.5, 0.3333, 0.1182], ["N", 0.6667, 0.6667, 0.1182], ["N", 0.8333, 1.0, 0.1182], ["N", 0.6667, 0.1667, 0.1182], ["N", 0.8333, 0.5, 0.1182], ["N", 0.0, 0.8333, 0.1182], ["N", 1.0, 0.3333, 0.1182], ["Ga", 0.1667, 0.6667, 0.1579], ["Ga", 0.3333, 1.0, 0.1579], ["Ga", 0.1667, 0.1667, 0.1579], ["Ga", 0.3333, 0.5, 0.1579], ["Ga", 0.5, 0.8333, 0.1579], ["Ga", 0.5, 0.3333, 0.1579], ["Ga", 0.6667, 0.6667, 0.1579], ["Ga", 0.8333, 1.0, 0.1579], ["Ga", 0.6667, 0.1667, 0.1579], ["Ga", 0.8333, 0.5, 0.1579], ["Ga", 0.0, 0.8333, 0.1579], ["Ga", 1.0, 0.3333, 0.1579], ["N", 0.0, 0.5, 0.1709], ["N", 0.1667, 0.8333, 0.1709], ["N", 0.0, 0.0, 0.1709], ["N", 0.1667, 0.3333, 0.1709], ["N", 0.3333, 0.6667, 0.1709], ["N", 0.3333, 0.1667, 0.1709], ["N", 0.5, 0.5, 0.1709], ["N", 0.6667, 0.8333, 0.1709], ["N", 0.5, 0.0, 0.1709], ["N", 0.6667, 0.3333, 0.1709], ["N", 0.8333, 0.6667, 0.1709], ["N", 0.8333, 0.1667, 0.1709], ["Ga", 0.0, 0.5, 0.2105], ["Ga", 0.1667, 0.8333, 0.2105], ["Ga", 0.0, 0.0, 0.2105], ["Ga", 0.1667, 0.3333, 0.2105], ["Ga", 0.3333, 0.6667, 0.2105], ["Ga", 0.3333, 0.1667, 0.2105], ["Ga", 0.5, 0.5, 0.2105], ["Ga", 0.6667, 0.8333, 0.2105], ["Ga", 0.5, 0.0, 0.2105], ["Ga", 0.6667, 0.3333, 0.2105], ["Ga", 0.8333, 0.6667, 0.2105], ["Ga", 0.8333, 0.1667, 0.2105], ["N", 0.1667, 0.6667, 0.2235], ["N", 0.3333, 1.0, 0.2235], ["N", 0.1667, 0.1667, 0.2235], ["N", 0.3333, 0.5, 0.2235], ["N", 0.5, 0.8333, 0.2235], ["N", 0.5, 0.3333, 0.2235], ["N", 0.6667, 0.6667, 0.2235], ["N", 0.8333, 1.0, 0.2235], ["N", 0.6667, 0.1667, 0.2235], ["N", 0.8333, 0.5, 0.2235], ["N", 0.0, 0.8333, 0.2235], ["N", 1.0, 0.3333, 0.2235], ["H", 0.3333, 1.0, 0.2442], ["H", 0.1667, 0.1667, 0.2442], ["H", 0.3333, 0.5, 0.2442], ["H", 0.5, 0.8333, 0.2442], ["H", 0.6667, 0.6667, 0.2442], ["H", 0.6667, 0.1667, 0.2442], ["H", 0.8333, 0.5, 0.2442], ["H", 0.0, 0.8333, 0.2442], ["H", 1.0, 0.3333, 0.2442], ["N", 0.2037, 0.5903, 0.8519], ["Sr", 0.9843, 0.3766, 0.9345], ["Sr", 0.9806, 0.5256, 0.6855], ["O", 0.3202, 0.1233, 0.7376], ["Si", 0.2017, 0.0579, 0.8535], ["O", 0.7771, 0.1698, 0.7984], ["O", 0.3819, 0.6278, 0.7946], ["Sr", 0.8115, 0.289, 0.7514], ["O", 0.9678, 0.9425, 0.7542], ["N", 0.9913, 0.482, 0.6086], ["O", 0.3267, 0.7234, 0.9018], ["O", 0.2003, 0.2089, 0.854], ["O", 0.8325, 0.5102, 0.6511], ["Si", 0.8274, 0.3054, 0.8189], ["Si", 0.9088, 0.5815, 0.8128], ["Sr", 0.7257, 0.3551, 0.8824], ["Si", 0.8482, 0.0118, 0.6052], ["O", 0.7911, 0.9965, 0.8374], ["Sr", 0.2949, 0.9583, 0.9278], ["Sr", 0.6118, 0.7106, 0.8283], ["N", 0.4744, 0.4367, 0.804], ["Sr", 0.8313, 0.8911, 0.9369], ["O", 0.2751, 0.1704, 0.9435], ["O", 0.0277, 0.8337, 0.9242], ["O", 0.4489, 0.4566, 0.6042], ["O", 0.6093, 0.622, 0.6812], ["O", 0.6892, 0.265, 0.8358], ["Si", 0.3226, 0.6347, 0.8765], ["O", 0.6478, 0.391, 0.7679], ["O", 0.7686, 0.895, 0.6864], ["Si", 0.5877, 0.6046, 0.8876], ["Si", 0.1277, 0.1679, 0.9476], ["Si", 0.6959, 0.9676, 0.7043], ["O", 0.2851, 0.0579, 0.8805], ["O", 0.6814, 0.9039, 0.6114], ["O", 0.6584, 0.2979, 0.9634], ["N", 0.278, 0.9814, 0.6013], ["N", 0.3026, 0.8867, 0.7166], ["N", 0.4127, 0.9839, 0.6057], ["Si", 0.6258, 0.5058, 0.7843], ["Si", 0.2876, 0.2046, 0.7128], ["Si", 0.7688, 0.7456, 0.6803], ["N", 0.4344, 0.5773, 0.871], ["O", 0.259, 0.3969, 0.7685], ["O", 0.0448, 0.7178, 0.8012], ["Si", 0.0128, 0.3472, 0.622], ["Sr", 0.319, 0.281, 0.8986], ["Si", 0.1224, 0.3134, 0.7486], ["Sr", 0.6358, 0.4969, 0.7216], ["O", 0.036, 0.3701, 0.6541], ["O", 0.5542, 0.1327, 0.7236], ["O", 0.4129, 0.349, 0.7021], ["Sr", 0.5328, 0.8249, 0.7594], ["N", 0.9243, 0.5465, 0.846], ["O", 0.9828, 0.3921, 0.8838], ["O", 0.2621, 0.0323, 0.8247], ["Sr", 0.2926, 0.7983, 0.8113], ["Sr", 0.2545, 0.4094, 0.8284], ["O", 0.1432, 0.3082, 0.9624], ["O", 0.0689, 0.8231, 0.646], ["Si", 0.3335, 0.4903, 0.6166], ["O", 0.8068, 0.1706, 0.9623], ["O", 0.7183, 0.6812, 0.8669], ["O", 0.2035, 0.096, 0.6891], ["O", 0.0338, 0.9435, 0.8534], ["Sr", 0.952, 0.736, 0.8795], ["O", 0.8521, 0.6887, 0.9628], ["Si", 0.3623, 0.8164, 0.6938], ["Sr", 0.4838, 0.1927, 0.802], ["Sr", 0.0104, 0.9157, 0.803], ["Si", 0.981, 0.6972, 0.9435], ["O", 0.771, 0.6028, 0.8041], ["N", 0.5095, 0.0053, 0.9572], ["O", 0.1698, 0.2398, 0.7255], ["N", 0.8879, 0.1834, 0.6098], ["O", 0.419, 0.9908, 0.7676], ["O", 0.8852, 0.6639, 0.607], ["Sr", 0.2193, 0.7436, 0.6255], ["Sr", 0.3005, 0.0415, 0.6512], ["O", 0.4, 0.8815, 0.6629], ["Sr", 0.6414, 0.4876, 0.9428], ["O", 0.525, 0.8449, 0.7052], ["O", 0.7027, 0.0975, 0.6861], ["O", 0.8042, 0.764, 0.6477], ["O", 0.3582, 0.6425, 0.6061], ["Si", 0.0281, 0.4809, 0.8558], ["N", 0.1429, 0.5971, 0.967], ["N", 0.9604, 0.9491, 0.6096], ["O", 0.6967, 0.1997, 0.9178], ["O", 0.6236, 0.6962, 0.9152], ["O", 0.7611, 0.353, 0.706], ["O", 0.0213, 0.0303, 0.9652], ["O", 0.9942, 0.187, 0.7661], ["O", 0.5584, 0.9104, 0.8089], ["Si", 0.8443, 0.4919, 0.6192], ["O", 0.9064, 0.559, 0.9241], ["O", 0.7885, 0.9487, 0.786], ["O", 0.5664, 0.449, 0.8953], ["N", 0.6887, 0.363, 0.6085], ["O", 0.5528, 0.209, 0.6695], ["O", 0.879, 0.4349, 0.7968], ["O", 0.169, 0.3713, 0.6073], ["Si", 0.4178, 0.5156, 0.7801], ["Sr", 0.5692, 0.4289, 0.6486], ["Sr", 0.4438, 0.7112, 0.944], ["Si", 0.6393, 0.2023, 0.6951], ["Si", 0.7248, 0.0102, 0.8099], ["Sr", 0.5354, 0.7565, 0.6502], ["O", 0.9762, 0.3371, 0.8339], ["Si", 0.8799, 0.0206, 0.7572], ["Sr", 0.224, 0.4206, 0.6873], ["O", 0.474, 0.5247, 0.9632], ["O", 0.2552, 0.651, 0.689], ["Sr", 0.0732, 0.8939, 0.7172], ["O", 0.8622, 0.7089, 0.6998], ["O", 0.0559, 0.1624, 0.9177], ["O", 0.0631, 0.4007, 0.7334], ["Si", 0.6583, 0.1572, 0.9495], ["Si", 0.3969, 0.0252, 0.7366], ["N", 0.574, 0.5997, 0.7626], ["Sr", 0.6369, 0.1246, 0.6303], ["Si", 0.9408, 0.8084, 0.6282], ["O", 0.3632, 0.5005, 0.6482], ["N", 0.1283, 0.7279, 0.9627], ["Sr", 0.9581, 0.1374, 0.8708], ["N", 0.7615, 0.016, 0.7354]]}, "definitions": "The barrier for holes is the channel's valence edge less the insulator's, and that for electrons is the insulator's conduction edge less the channel's. By our own rule, the glass's valence edge passes over one filled level for every 20 anions, which in oxides usually puts it 0.2 to 0.7 eV under the highest, and with nitrogen can put it further. Its conduction edge passes over up to as many empty levels that are spread over fewer than ten atoms.", "notes_on_the_results": {"known_limit": "Against 12 measured cases on GaN and SiC, ten of this method's conduction edges were within about 0.8 eV, as often high as low. MgO's was about 3 eV too low, and that of an oxide of Al and Ti 1.5 eV too high. So a change in the barrier for electrons between insulators was no better than predicting none. "}, "run_times": ["r²SCAN and HSE06 on the channel's crystal (4 atoms): 11 s on 16 vCPUs (Intel Xeon).", "melt, quench and vibrations of the glass with PET-MAD, 6 runs (109 atoms): 3,058 to 3,167 s each on 4 vCPUs (AMD EPYC).", "r²SCAN relaxation of the glass in the DFT code, 6 runs (109 atoms): 121 to 418 s each on 16 vCPUs (AMD EPYC, Intel Xeon).", "levels of the glass in the DFT code, once with HSE06 and twice with dielectric-dependent PBE0, 6 runs (109 atoms): 290 to 366 s each on 16 vCPUs (Intel Xeon).", "melt and quench of the insulator on the channel with PET-MAD, 10 runs (294 atoms): 834 to 1,782 s each on 16 vCPUs (AMD EPYC, Intel Xeon).", "r²SCAN relaxation of the stack in the DFT code, 10 runs (384 atoms): 383 to 1,456 s each on 16 vCPUs (Intel Xeon)."]}